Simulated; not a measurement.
{"formula": "Sr2MgBiSb", "space_group": "Cmc2_1", "property": "refractive index and optical absorption", "method": {"name": "r²SCAN with spin–orbit coupling, by independent particles, with the shift that would give HSE06's gap without the coupling, and without excitons, local fields or phonons", "program": "dft", "known_error": "In our tests it missed 15 measured gaps of compounds of Tl, Pb or Bi by 0.4 eV on average, mostly too low, and eight refractive indices were 4% too high."}, "notes": ["Each transition is smeared by 0.1 eV, which limits how well an onset is placed.", "The remaining notes are on the crystal's structure and ground state.", "Without spin–orbit coupling, the gap in r²SCAN+rVV10 of a compound of Pb, Bi or Po can be far wider than the real one, as it is in PbTe and Bi₂Te₃.", "With spin–orbit coupling a gap in r²SCAN+rVV10 is usually too narrow, so it needn't be nearer the real one than the gap without."], "caution": "Some of these results are doubtful; see the notes after them.", "structure": {"cell": {"a": 4.822, "b": 18.128, "c": 7.845}, "sites": [["Sr", "4a", 0, 0.0262, 0], ["Sr", "4a", 0, 0.1993, 0.3149], ["Mg", "4a", 0, 0.4051, 0.1557], ["Bi", "4a", 0, 0.173, 0.7501], ["Sb", "4a", 0, 0.4371, 0.7875]], "relaxed_in": "r²SCAN+rVV10", "starting_structure": "a calculated one from the Open Quantum Materials Database"}, "values": {"refractive_index_at_long_wavelengths": 3.13, "electronic_permittivity": 9.8, "refractive_index_at_589_nm": 4.08, "refractive_index_at_589_nm_by_polarisation": {"along a": 4.13, "along b": 4.13, "along c": 3.98}, "birefringence_at_long_wavelengths": 0.072, "birefringence_at_589_nm": 0.154, "abbe_number": null, "onset_of_direct_absorption_at_1_per_μm_eV": 1.15, "onset_above_band_gap_eV": 0.31, "onset_of_direct_absorption_at_10_per_μm_eV": 1.99, "direct_absorption_at_589_nm_per_μm": 14, "efficiency_of_an_ideal_solar_cell_0.5_μm_thick_by_direct_absorption_percent": 20.5}, "ground_state": {"method": "r²SCAN+rVV10", "program": "dft", "energy_above_hull_meV_per_atom": 0, "magnetic_order": "none"}, "notes_on_the_results": {"notes": ["Every transition is moved up by 0.04 eV, which without the coupling would make the least direct gap 1.36 eV, as in HSE06. The coupling narrows r²SCAN's least direct gap by 0.33 eV, to 0.98 eV, which the shift makes 1.03 eV. It narrows r²SCAN's band gap by 0.34 eV, and the same change turns the 1.18 eV in HSE06 into 0.83 eV.", "Some polarisation reaches 1 per μm at 1.06 eV, and at 1.43 eV all of them do, a spread of 0.37 eV. By axis, it is first reached at 1.43 eV along a, 1.16 eV along b and 1.06 eV along c.", "Up to 8 eV, the mean ε₂, smoothed, has a peak of 15 at 3.2 eV.", "Light of 589 nm lies above the direct gap, so the index there is the real part of a complex one, which we haven't tested and which can change fast with the wavelength. The mean index rises by 0.1445 from 656 to 486 nm, for an Abbe number of 21.3, which doesn't count, since the crystal absorbs at or near those wavelengths.", "Sunlight (AM1.5G) offers 52.7 mA/cm² above the band gap of 0.83 eV, of which a film 500 nm thick on a mirror, with no reflection at its front, absorbs 41.1 by direct transitions. With only the radiative loss of a perfect absorber with that gap, a film's efficiency would be 20.5%.", "Without the coupling, by the same functional and shift, absorption would reach 1 per μm at 1.41 eV, which is 0.23 eV above its band gap of 1.18 eV; the spread between polarisations would be 0.26 eV; at 589 nm the absorption would be 8.3 per μm and the index 4.01; a film's efficiency would be 25.2%."]}, "run_times": {"this_property": ["r²SCAN single point, 2 runs (10 atoms): 14 s (36 k-points) and 28 s (144 k-points) on 4 vCPUs (AMD EPYC).", "r²SCAN single point with band energies, 2 runs (10 atoms, 36 k-points): 17 s (bands at 17 k-points) and 34 s (bands at 62 k-points) on 4 vCPUs (AMD EPYC).", "HSE06 single point with band energies (10 atoms, 48 k-points, bands at 1 k-point): 54 s on 16 vCPUs (AMD EPYC).", "r²SCAN+SOC single point with band energies (10 atoms, 36 k-points, with a search for the band edges over many further k-points): 27 s on 16 vCPUs (AMD EPYC).", "r²SCAN+SOC single point with independent-particle optics (10 atoms, 80 k-points, 2,160-point k-mesh for the optics, 158 empty bands): 35 min on 32 vCPUs (AMD EPYC).", "r²SCAN single point with independent-particle optics (10 atoms, 80 k-points, 2,160-point k-mesh for the optics, 79 empty bands): 5.0 min on 16 vCPUs (AMD EPYC).", "r²SCAN single point with independent-particle optics (10 atoms, 48 k-points, 79 empty bands): 12 min on 4 vCPUs (AMD EPYC).", "Together these used 21 vCPU-hours."]}}